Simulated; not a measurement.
{"material": "amorphous SiO₂/largely crystalline HfO₂ with an oxide layer of 75% Ho and 25% U", "family": "dipole layers between amorphous silica and largely crystalline hafnia", "design": {"dopant": "U", "codopant": "Ho", "share": 75}, "added_cations_1e14_per_cm2": {"Ho": 5.44, "U": 1.81}, "method": "Learned potentials made this structure. NEP89 quenched the two films, and PET-MAD relaxed them, and then, with every mass set to 25 u, melted the middle of the stack at 5000 K, held it at 3200 K for 4.5 ps, cooled it to 1400 K in 9 ps and then to 100 K, and relaxed it. r²SCAN in our DFT code at 500 eV (PAW, Γ point, dipole correction) then relaxed it for up to 12 steps, towards 0.12 eV/Å. Atoms tagged 0 stayed where the potentials put them, and those tagged 2 moved as one body. The undoped stacks' and crystalline oxides' values were calculated beforehand in our DFT code, with the same PAW files. A threshold shift is the vacuum step of a blank, which is the same stack with a layer of HfO₂, less this stack's. The learned potential is poor for open 4f shells, so it melted Y in place of Ho, and only the DFT relaxation tells the two apart. There Ho is trivalent, with its 4f electrons held in the core, so their levels are left out of the gap.", "check_against_measurements": "This method missed its check: for six elements, differences between mean shifts were 0.32 V off, where 0.25 was allowed and predicting no change gives 0.44. That supports a large change's direction, and not its size. The other quantities are unchecked. No measured shift was compared for Ho. No measured shift was compared for U.", "limits": "There is no silicon channel, gate metal or fixed charge, and the layer was put at the interface by hand. The potentials have no explicit long-range electrostatics. PET-MAD's energies favour large dipoles more than r²SCAN's do, so it probably exaggerates differences between layers. The slab's free faces can set its gap. The melt's height is fixed by an assumed volume for each oxide, which the added thickness mostly repeats.", "note": "This is one small glass. Its step scatters from glass to glass by 0.6 to 1.2 V, depending on the layer, so only the mean of many is a prediction. A state's shares are as our DFT code divides it among the atoms, and another division would give other shares.", "caution": "Some of these results are doubtful; see the notes after them.", "zero_of_the_shifts": "The blank only adds HfO₂ to HfO₂, which should shift nothing, yet its vacuum step lies 0.26 ± 0.05 V from that of the stack with no layer, for an unknown cause. So the zero of these shifts is unsure by about that much, and those from the blank were mostly more negative than the measured ones. This layer's mean shift is negative from the blank and positive from the stack with no layer, so the calculation doesn't show which way it moves a threshold.", "threshold_shift_of_all_cells_V": {"mean": -0.225, "standard_error": 0.073, "cells": 126, "mean_from_the_stack_with_no_layer": 0.042}, "r2SCAN": {"vacuum_step_hafnia_less_silica_eV": -1.774, "slab_gap_eV": 1.633, "highest_filled_state_shares": {"O": 0.93, "Si": 0.02, "Hf": 0.01, "Ho": 0.03, "U": 0.01}, "lowest_empty_state_shares": {"O": 0.15, "Si": 0.0, "Hf": 0.01, "Ho": 0.0, "U": 0.84}, "threshold_shift_V": 0.392, "largest_force_left_eV_per_angstrom": 0.06, "dopants": {"Ho": {"effective_coordination_number": 4.98, "oxygen_bond_angstrom": 2.226, "share_of_its_oxygens_on_Si": 0.48, "share_of_its_oxygens_on_Hf": 0.52}, "U": {"effective_coordination_number": 5.91, "oxygen_bond_angstrom": 2.121, "share_of_its_oxygens_on_Si": 0.23, "share_of_its_oxygens_on_Hf": 0.85}}, "Si_O_Si_bridges": 41, "oxygens_on_one_Si": 14, "O_O_bonds": 0}, "structure_from_the_learned_potentials": {"cell_angstrom": [10.5, 10.5, 30.0], "elements": "O O O O O O O O Si O Si O O O Si O Si O O Si O Si O O Si Si Si O O O Si O O O Si O Si O O O Si O O O O O O O O Si Si Si Si O Si O O O O Si O O Si O Si O Si O O O Si Si Hf O O Hf Hf O O O O Hf O O O O O Hf O Hf O O O O Hf O O Hf O Hf O Hf O O O O O O Hf O O O O Hf Hf Hf O Hf O O Hf O O O Hf O Hf O O O Hf Hf O O Hf O Hf O O O Hf O Hf O Ho Ho O O O U Ho O U O O Ho Ho O O O O O Ho O O O O", "tags": "00101010110110110010100000011110010101010110100010100010111100111010101121212222121221211112112121121212221122221211212211212212212211211112121111111111111111111111111", "positions_angstrom": [[5.346, 7.885, 5.739], [6.791, 5.822, 6.14], [7.166, 0.954, 10.69], [0.037, 2.566, 6.955], [1.49, 5.622, 18.873], [3.437, 4.273, 8.374], [7.734, 2.69, 12.826], [1.665, 0.792, 5.987], [4.349, 7.026, 11.435], [5.67, 4.253, 12.044], [1.586, 2.216, 6.749], [9.921, 4.787, 10.04], [8.624, 8.296, 12.479], [2.336, 8.826, 7.485], [7.547, 10.214, 9.668], [9.482, 2.262, 10.808], [7.77, 0.373, 6.588], [4.191, 5.452, 6.116], [7.327, 4.918, 10.184], [1.474, 7.513, 7.962], [10.176, 9.795, 14.801], [8.383, 5.905, 6.409], [7.542, 0.557, 8.183], [5.347, 9.317, 7.936], [9.937, 8.491, 6.199], [5.214, 8.133, 9.05], [2.143, 9.734, 6.124], [5.916, 6.714, 11.374], [3.497, 5.593, 11.326], [4.073, 7.992, 10.159], [9.443, 9.577, 11.896], [5.153, 6.782, 8.135], [8.458, 3.424, 8.274], [8.858, 0.418, 12.595], [2.932, 2.97, 9.189], [0.523, 9.531, 12.379], [5.375, 6.476, 6.538], [7.35, 0.327, 15.411], [8.534, 5.994, 8.034], [8.756, 7.015, 14.853], [9.028, 3.075, 6.776], [5.126, 0.066, 16.917], [1.453, 3.287, 9.899], [8.937, 9.77, 6.289], [0.594, 3.991, 12.178], [9.098, 7.178, 5.662], [3.725, 9.862, 5.683], [1.899, 6.135, 7.182], [9.028, 9.716, 10.289], [8.52, 4.809, 9.145], [0.953, 10.205, 13.88], [2.922, 4.879, 6.943], [5.168, 9.394, 6.307], [10.449, 7.977, 7.654], [6.148, 9.841, 15.85], [0.84, 8.941, 5.42], [6.606, 8.841, 9.784], [4.995, 9.218, 14.794], [7.987, 5.704, 12.648], [4.488, 7.714, 14.238], [6.382, 10.398, 5.874], [2.355, 1.893, 8.136], [8.972, 6.894, 13.226], [3.935, 2.952, 10.468], [4.097, 3.997, 11.771], [8.192, 1.866, 6.08], [8.233, 1.652, 11.736], [2.261, 3.598, 6.151], [1.502, 7.184, 9.525], [8.988, 4.465, 5.925], [0.093, 3.409, 10.776], [6.775, 5.361, 11.646], [3.877, 2.361, 24.155], [1.468, 0.666, 20.87], [2.588, 4.114, 24.525], [8.969, 8.962, 16.033], [1.212, 4.113, 23.055], [0.09, 9.364, 22.758], [7.869, 5.857, 22.564], [7.864, 9.358, 22.564], [7.734, 4.469, 16.049], [3.874, 9.361, 24.155], [1.449, 2.444, 18.975], [5.343, 5.862, 22.757], [5.028, 7.612, 24.576], [3.824, 9.437, 18.809], [2.616, 9.362, 22.572], [3.066, 5.96, 16.844], [6.666, 6.108, 18.725], [0.162, 4.052, 19.422], [6.699, 2.182, 18.835], [7.834, 7.61, 24.516], [9.98, 3.365, 15.159], [6.72, 7.548, 20.919], [1.211, 7.614, 23.057], [9.454, 2.493, 18.745], [2.583, 0.612, 24.526], [5.336, 0.629, 19.111], [3.934, 4.081, 20.596], [3.88, 5.861, 24.153], [6.705, 0.648, 20.911], [6.463, 4.113, 23.05], [9.203, 4.106, 20.763], [10.274, 7.614, 24.58], [5.03, 4.112, 24.577], [2.586, 7.614, 24.528], [4.712, 4.848, 16.69], [6.743, 4.146, 20.741], [9.122, 9.361, 24.148], [2.619, 5.865, 22.571], [0.092, 2.364, 22.759], [5.338, 9.364, 22.76], [9.473, 5.544, 18.654], [9.124, 2.363, 24.148], [7.985, 2.361, 20.356], [2.647, 9.363, 20.497], [5.026, 0.613, 24.579], [2.922, 2.312, 20.445], [7.832, 0.614, 24.512], [10.272, 0.613, 24.576], [0.301, 7.346, 18.874], [0.924, 9.334, 19.232], [7.835, 4.115, 24.525], [9.398, 10.277, 17.594], [6.455, 0.614, 23.047], [7.866, 2.371, 22.564], [5.258, 7.662, 19.164], [0.095, 5.865, 22.764], [10.277, 4.111, 24.578], [4.005, 0.543, 20.706], [1.209, 0.613, 23.055], [9.124, 5.861, 24.15], [9.881, 7.579, 17.11], [9.147, 7.733, 20.075], [6.458, 7.613, 23.046], [1.423, 7.491, 20.848], [2.839, 5.829, 20.496], [6.53, 9.345, 19.038], [1.856, 0.234, 17.221], [2.618, 2.36, 22.573], [7.987, 5.844, 20.29], [5.34, 2.364, 22.759], [7.916, 9.33, 20.475], [1.446, 4.128, 20.984], [9.78, 5.327, 16.128], [6.442, 6.194, 16.176], [0.007, 6.56, 12.935], [4.102, 2.197, 18.769], [9.182, 0.475, 20.286], [0.202, 0.711, 18.751], [1.432, 3.311, 14.148], [3.949, 7.684, 20.711], [3.118, 9.286, 16.655], [2.238, 9.573, 14.746], [3.858, 7.845, 12.728], [8.057, 2.56, 14.947], [1.145, 6.048, 11.25], [4.0, 5.977, 18.853], [1.212, 1.264, 13.758], [1.998, 7.762, 17.486], [5.687, 6.685, 14.26], [3.297, 3.608, 13.056], [5.321, 4.063, 18.805], [7.001, 8.519, 16.336], [4.664, 7.727, 17.168], [1.571, 4.944, 16.007], [3.275, 7.221, 15.21]]}, "structure_after_r2SCAN": {"cell_angstrom": [10.5, 10.5, 30.0], "elements": "O O O O O O O O Si O Si O O O Si O Si O O Si O Si O O Si Si Si O O O Si O O O Si O Si O O O Si O O O O O O O O Si Si Si Si O Si O O O O Si O O Si O Si O Si O O O Si Si Hf O O Hf Hf O O O O Hf O O O O O Hf O Hf O O O O Hf O O Hf O Hf O Hf O O O O O O Hf O O O O Hf Hf Hf O Hf O O Hf O O O Hf O Hf O O O Hf Hf O O Hf O Hf O O O Hf O Hf O Ho Ho O O O U Ho O U O O Ho Ho O O O O O Ho O O O O", "tags": "00101010110110110010100000011110010101010110100010100010111100111010101121212222121221211112112121121212221122221211212211212212212211211112121111111111111111111111111", "positions_angstrom": [[5.346, 7.885, 5.739], [6.791, 5.822, 6.14], [7.096, 0.92, 10.639], [0.037, 2.566, 6.955], [1.131, 5.179, 18.605], [3.437, 4.273, 8.374], [7.652, 2.631, 12.725], [1.665, 0.792, 5.987], [4.219, 6.888, 11.269], [5.585, 4.156, 11.992], [1.586, 2.216, 6.749], [9.886, 4.775, 10.063], [8.452, 8.245, 12.378], [2.336, 8.826, 7.485], [7.493, 10.193, 9.622], [9.457, 2.202, 10.738], [7.77, 0.373, 6.588], [4.191, 5.452, 6.116], [7.242, 4.839, 10.088], [1.474, 7.513, 7.962], [9.982, 9.614, 14.696], [8.383, 5.905, 6.409], [7.542, 0.557, 8.183], [5.347, 9.317, 7.936], [9.937, 8.491, 6.199], [5.214, 8.133, 9.05], [2.143, 9.734, 6.124], [5.794, 6.618, 11.26], [3.427, 5.425, 11.157], [4.008, 7.971, 10.088], [9.317, 9.503, 11.8], [5.153, 6.782, 8.135], [8.458, 3.424, 8.274], [8.781, 0.362, 12.519], [2.932, 2.97, 9.189], [0.384, 9.408, 12.267], [5.375, 6.476, 6.538], [7.104, -0.047, 15.215], [8.534, 5.994, 8.034], [8.592, 6.821, 14.643], [9.028, 3.075, 6.776], [4.855, -0.321, 16.739], [1.446, 3.343, 9.898], [8.937, 9.77, 6.289], [0.495, 3.91, 12.176], [9.098, 7.178, 5.662], [3.725, 9.862, 5.683], [1.899, 6.135, 7.182], [8.971, 9.68, 10.203], [8.52, 4.809, 9.145], [0.762, 10.027, 13.773], [2.922, 4.879, 6.943], [5.168, 9.394, 6.307], [10.449, 7.977, 7.654], [5.888, 9.484, 15.665], [0.84, 8.941, 5.42], [6.571, 8.819, 9.801], [4.72, 8.891, 14.615], [7.89, 5.614, 12.484], [4.204, 7.398, 14.063], [6.382, 10.398, 5.874], [2.355, 1.893, 8.136], [8.851, 6.807, 13.027], [3.913, 2.818, 10.454], [4.017, 3.883, 11.73], [8.192, 1.866, 6.08], [8.188, 1.608, 11.644], [2.261, 3.598, 6.151], [1.482, 7.159, 9.526], [8.988, 4.465, 5.925], [0.055, 3.364, 10.744], [6.656, 5.263, 11.531], [3.425, 1.912, 23.881], [1.01, 0.265, 20.562], [2.136, 3.665, 24.251], [8.685, 8.661, 15.776], [0.76, 3.664, 22.781], [-0.362, 8.914, 22.485], [7.417, 5.407, 22.291], [7.412, 8.909, 22.29], [7.498, 4.18, 15.775], [3.422, 8.912, 23.882], [1.072, 2.023, 18.665], [4.891, 5.413, 22.483], [4.576, 7.162, 24.302], [3.54, 8.986, 18.603], [2.164, 8.912, 22.299], [2.794, 5.606, 16.651], [6.309, 5.666, 18.456], [-0.233, 3.623, 19.127], [6.326, 1.765, 18.574], [7.382, 7.161, 24.243], [9.777, 3.075, 14.999], [6.305, 7.098, 20.649], [0.759, 7.165, 22.783], [9.068, 2.018, 18.544], [2.131, 0.162, 24.253], [4.965, 0.2, 18.885], [3.536, 3.647, 20.341], [3.428, 5.412, 23.879], [6.274, 0.214, 20.639], [6.011, 3.664, 22.776], [8.798, 3.697, 20.464], [9.822, 7.165, 24.306], [4.578, 3.663, 24.304], [2.134, 7.165, 24.254], [4.42, 4.463, 16.474], [6.325, 3.709, 20.465], [8.67, 8.912, 23.874], [2.168, 5.416, 22.298], [-0.36, 1.914, 22.485], [4.886, 8.914, 22.486], [9.119, 5.134, 18.343], [8.672, 1.913, 23.875], [7.572, 1.934, 20.107], [2.288, 8.898, 20.235], [4.574, 0.163, 24.306], [2.52, 1.901, 20.174], [7.38, 0.165, 24.239], [9.821, 0.163, 24.303], [-0.069, 6.904, 18.638], [0.534, 8.89, 19.024], [7.383, 3.666, 24.252], [9.032, 9.905, 17.435], [6.004, 0.164, 22.774], [7.414, 1.921, 22.291], [4.903, 7.232, 18.954], [-0.357, 5.415, 22.49], [9.825, 3.662, 24.305], [3.554, 0.109, 20.461], [0.757, 0.164, 22.781], [8.672, 5.411, 23.877], [9.588, 7.29, 16.897], [8.747, 7.274, 19.828], [6.006, 7.164, 22.773], [1.012, 7.036, 20.584], [2.436, 5.383, 20.241], [6.183, 8.907, 18.796], [1.569, -0.265, 17.068], [2.166, 1.91, 22.299], [7.596, 5.412, 20.015], [4.888, 1.914, 22.486], [7.541, 8.88, 20.225], [1.025, 3.672, 20.699], [9.5, 5.055, 15.853], [6.123, 5.808, 16.004], [-0.109, 6.534, 12.754], [3.733, 1.774, 18.534], [8.774, 0.037, 20.118], [-0.175, 0.275, 18.62], [1.289, 3.116, 14.046], [3.538, 7.245, 20.481], [2.826, 8.893, 16.433], [2.025, 9.293, 14.568], [3.577, 7.584, 12.57], [7.881, 2.261, 14.784], [1.132, 5.962, 11.19], [3.655, 5.548, 18.641], [1.125, 1.062, 13.714], [1.722, 7.382, 17.331], [5.38, 6.348, 14.094], [3.184, 3.514, 13.001], [4.942, 3.63, 18.577], [6.725, 8.146, 16.127], [4.392, 7.273, 16.94], [1.288, 4.679, 15.766], [2.954, 6.932, 15.017]]}, "notes_on_the_results": {"known_limit": "Where our DFT code holds a lanthanide's 4f shell in the core, it uses pslibrary's PAW files with an added f projector. That projector was set by agreement with VASP, so a repeat in VASP isn't wholly independent. "}, "run_times": ["melt and quench of 2 cells with the learned potential PET-MAD, 64 runs (167 atoms): 2,405 to 5,706 s each on 4 vCPUs (AMD EPYC, Intel Xeon).", "r²SCAN relaxation in our DFT code, 128 runs (167 atoms): 357 to 2,439 s each on 16 vCPUs (AMD EPYC, Intel Xeon).", "HSE06 single point in our DFT code, 4 runs (167 atoms): 671 to 1,507 s each on 16 vCPUs (AMD EPYC, Intel Xeon)."]}